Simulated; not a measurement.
{"formula": "HgGa2S4", "space_group": "I-4", "property": "relaxed structure and ground state", "method": {"name": "vdW-DF-cx", "program": "VASP 6.6.1", "in_general": "The crystal is relaxed with density functional theory in VASP, a plane-wave PAW code, using vdW-DF-cx, a nonlocal van der Waals functional, with spin. DFT starts from a learned potential's guess (PET-MAD or PET-OMat) where that lies near the starting structure, and from the starting structure too where the guess goes far. A few collinear magnetic orders are tried wherever a moment survives, and the relaxation keeps the starting symmetry unless such an order lowers it. All this is at 0 K, for perfectly ordered crystals, without zero-point energy, spin–orbit coupling or a Hubbard U. VASP gives the energies, forces and stresses, and our own optimiser moves the atoms and the cell, with the stress corrected for the finite cutoff."}, "structure": {"cell": {"a": 5.517, "c": 10.231}, "sites": [["Hg", "2a", 0, 0, 0], ["Ga", "2b", 0, 0, 0.5], ["Ga", "2c", 0, 0.5, 0.25], ["S", "8g", 0.2235, 0.2362, 0.6401]], "relaxed_in": "vdW-DF-cx", "starting_structure": "a measured one from the Crystallography Open Database", "before_relaxation": {"space_group": "I-4", "cell": {"a": 5.511, "c": 10.239}, "sites": [["Hg", "2a", 0, 0, 0], ["Ga", "2b", 0, 0, 0.5], ["Ga", "2c", 0, 0.5, 0.25], ["S", "8g", 0.2282, 0.2325, 0.6374]]}}, "values": {"volume_Å3_per_atom": 22.24, "density_g_per_cm3": 4.99, "formation_energy_eV_per_atom": -0.57, "band_gap_eV": 1.59, "least_direct_gap_eV": 1.59, "magnetic_order": "none"}, "measured": ["Measured at an unlisted temperature: a = 5.511 Å and c = 10.239 Å (Schwer and Krämer, Zeitschrift für Kristallographie 190, 103, 1990; COD 8104319). The relaxed volume is 0.1% larger. In the measured cell, the relaxed fractional coordinates put every atom within 0.05 Å of its measured place."], "notes_on_the_results": {"notes": ["Relaxed HgGa₂S₄: space group I-4, 7 atoms in the primitive cell, 22.24 Å³ per atom, 4.99 g/cm³", "Neighbours: Hg has 4 S at 2.55 Å [HgS₄ tetrahedron]. Ga1 has 4 S at 2.30 Å [GaS₄ tetrahedron, angles 103 to 113°]. Ga2 has 4 S at 2.30 Å [GaS₄ tetrahedron, angles 104 to 121°]. S has 2 Ga at 2.30 Å (110° apart) and 1 Hg at 2.55 Å. The shortest Hg–Ga distance is 3.76 Å and Ga–Ga 3.76 Å.", "Formation energy: −0.570 eV per atom, from β-Hg (space group I4/mmm; vdW-DF-cx puts this form 13 meV per atom lower than α-Hg), α-Ga (space group Cmce) and orthorhombic S₈ (space group Fddd).", "Magnetism: no moments survive from a start with parallel spins.", "Band gap (vdW-DF-cx): 1.59 eV, direct, at Γ."]}, "run_times": {"this_calculation": ["VASP, vdW-DF-cx single point, 2 runs (7 atoms): 24 s (32 k-points, spin-polarised, light settings) and 36 s (128 k-points) on 16 vCPUs.", "The learned potential PET-OMat, finite-difference Hessian to precondition DFT's relaxation (7 atoms): 9 s on 4 vCPUs (Intel Xeon).", "VASP, vdW-DF-cx relaxation (7 atoms, 32 k-points, 3 steps): 81 s on 16 vCPUs (Intel Xeon).", "VASP, vdW-DF-cx single point with band energies (7 atoms, 4×4×4 k-mesh, bands at 83 k-points): 72 s on 16 vCPUs (Intel Xeon).", "Together these used 57 vCPU-minutes."]}}